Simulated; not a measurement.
{"series": "Crystals of Er with 1 ligand bound by 2 N, 3 ligands bound by 2 O", "what_changes": "the ligands, or the crystal's form", "about": "These values are gathered from the members' own records, and the series may have further members that aren't given here. A pair of members is compared in the methods that have both. The methods disagree on it if two put it in opposite orders, each by more than any stated margin, and it's otherwise too close to tell if one is within that margin. Signs are counted likewise. A percentage is null where the mean size is within the margin. Agreement between methods doesn't show that they're right.", "quantities": [{"quantity": "the static energy of sublimation, in kJ/mol", "methods_and_checks": ["Plane-wave PAW DFT in VASP 6.6.1, at 520 eV, without spin–orbit coupling. rev-vdW-DF2 relaxed the crystal, with its cell and in its starting symmetry unless a mode at Γ proved clearly unstable, and the free molecule. r²SCAN-D4, r²SCAN+rVV10 and, in all but the dearest crystals, PBE0-D4 are single points on those structures. The compound is taken to stay this crystal and to evaporate whole: melting, other crystal forms, the loss of a ligand and decomposition weren't calculated, so a value doesn't show that it can be sublimed. In a check against measurements, rev-vdW-DF2 met our marks for enthalpies and temperatures, but missed our mark for changes between like compounds. They're mostly halides, carbonyls, cyclopentadienyls and β-diketonates, with no amide or alkoxide. Some vibrations, single points and gases' shapes were redone after its first scores. On 69 measured crystals the enthalpy's mean error was 13% in rev-vdW-DF2, 13% in r²SCAN-D4, 19% in r²SCAN+rVV10 and 11% in PBE0-D4, with biases of +8%, +3%, +17% and +3%. Part of that is the measurements', as two of one compound differ by 13% on average, in the 39 that have several. In rev-vdW-DF2 the change between 92 like pairs was off by 14 kJ/mol (81% of its mean size), with the right sign in 40 of the 53 changes of 10 kJ/mol or more. On 29, the kelvins at which a measured pressure is reached were off by 8%, 12%, 8% and 12%, in that order of methods, and the pressures by a mean 1.0, 1.6, 1.0 and 1.7 powers of ten. For the 16 metal-organics, hypothetical packings included, log10 of the calculated pressure over the measured one averaged +1.2, +1.9, +0.1 and +2.4, and 9 M(acac)3's entropies of sublimation were 12 to 20% too high, which r²SCAN+rVV10's high enthalpies offset. Hypothetical packings were off by 24% in 25 enthalpies and 15% in 6 temperatures, in rev-vdW-DF2. The worst temperature, ZrBr4's, was off by -44%."], "members": [{"member": "Er(phen)(acac)3 (phen is c1cnc2c(c1)ccc1cccnc12; acac is CC(=O)C=C(C)[O-]) in P2_1/c, COD 2015783", "rev-vdW-DF2": 192.6, "r²SCAN-D4": 182.9, "r²SCAN+rVV10": 202.7, "PBE0-D4": 181.1}, {"member": "Er(bipy)(C6H9O2)3 (bipy is c1ccnc(c1)-c1ccccn1; C6H9O2 is CCC(=O)C=C(C)[O-]) in P2_1/c, COD 7029660", "rev-vdW-DF2": 212.7, "r²SCAN-D4": 198.3, "r²SCAN+rVV10": 224.3, "PBE0-D4": 191.7}, {"member": "Er(C9H15O2)3(bipy) (C9H15O2 is CC(C)C(=O)C=C([O-])C(C)C; bipy is c1ccnc(c1)-c1ccccn1) in P-1, COD 7233509", "rev-vdW-DF2": 190.5, "r²SCAN-D4": 170.5, "r²SCAN+rVV10": 199.3, "PBE0-D4": 163.0}, {"member": "Er(ptac)3(bipy) (ptac is CC(C)(C)C(=O)C=C([O-])C(F)(F)F; bipy is c1ccnc(c1)-c1ccccn1) in P-1, COD 7233199", "rev-vdW-DF2": 207.8, "r²SCAN-D4": 191.0, "r²SCAN+rVV10": 225.5, "PBE0-D4": 180.0}, {"member": "Er(bipy)(C8H4F3O3)3 (bipy is c1ccnc(c1)-c1ccccn1; C8H4F3O3 is O=C(C=C([O-])C(F)(F)F)c1ccco1) in P2_1/c, COD 7033102", "rev-vdW-DF2": 243.6, "r²SCAN-D4": 234.1, "r²SCAN+rVV10": 267.9, "PBE0-D4": 221.3}], "agreement": {"margin": 2.0, "all methods": {"on_each_member's_sign": {"agree": 5, "disagree": 0}, "on_each_pair's_order": {"agree": 8, "disagree": 0, "too_close_to_tell": 2}}, "r²SCAN-D4 against rev-vdW-DF2": {"on_each_member's_sign": {"agree": 5, "disagree": 0}, "on_each_pair's_order": {"agree": 10, "disagree": 0}, "mean_difference": -14.1, "mean_absolute_difference_as_percent_of_the_mean_size": 6.7, "mean_absolute_difference_in_changes_between_members_as_percent_of_their_mean_size": 22.2}, "r²SCAN+rVV10 against rev-vdW-DF2": {"on_each_member's_sign": {"agree": 5, "disagree": 0}, "on_each_pair's_order": {"agree": 9, "disagree": 0, "too_close_to_tell": 1}, "mean_difference": 14.5, "mean_absolute_difference_as_percent_of_the_mean_size": 6.9, "mean_absolute_difference_in_changes_between_members_as_percent_of_their_mean_size": 30.6}, "PBE0-D4 against rev-vdW-DF2": {"on_each_member's_sign": {"agree": 5, "disagree": 0}, "on_each_pair's_order": {"agree": 9, "disagree": 0, "too_close_to_tell": 1}, "mean_difference": -22.0, "mean_absolute_difference_as_percent_of_the_mean_size": 10.5, "mean_absolute_difference_in_changes_between_members_as_percent_of_their_mean_size": 31.0}}}]}